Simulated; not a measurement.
{"film": "amorphous In–Zn oxide (In:Zn = 1:2)", "defect": "one added H", "method": "Plane-wave PAW DFT in VASP 6.6.1, with the potentials In_d, Ga_d_GW, Zn, O and H, at 450 eV, in a periodic amorphous cell of about 72 metal atoms, made self-consistent at the one k-point (¼, ¼, ¼). Each run begins with a rough one in PBEsol, which in a charged cell gives a BRMIX warning, as it starts from neutral atoms. Every run is a single point at a structure that r²SCAN relaxed in our DFT code, in a cell that a learned potential had quenched. A defect's structure is a minimum from a search about one site. It needn't be the lowest there, nor its charge the stable one. The cell has one defect for about 100 O, and a uniform background cancels any charge. Its O are matched to the perfect film's by the least movement, which also names any vacant site, and a distance from the defect is from the nearest of that site and its H. r²SCAN and LAK are meta-GGAs, and HSE06 is a screened hybrid. A shift is a core electron's binding energy, as XPS sees it, less its element's mean in the perfect cell. An initial-state shift has no hole, and is that of the depth of r²SCAN's 1s level, for the metals too. A shift with the hole comes from the cost in total energy of taking an electron from one atom's O 1s, In 3d, Ga 2p or Zn 2p shell and out of the cell, while the valence electrons relax, without spin, and the atoms and the other core electrons are held. That cost less the 1s level's depth is set against its mean over eight O, or two atoms of that metal, drawn at random from the perfect cell, and the difference is added to the initial-state shift. A defect's cell is aligned with the perfect one on the levels of the half of the atoms that lie furthest from the defect. The atoms described are any hydroxyl's O, the nearest metal to any H on metal and, where electrons are trapped, the nearby metal or pair of metals whose spheres gain most s electrons in r²SCAN. Beside an H, those must also match the metals that hold the electrons in our DFT code. If that leaves no O or no metal, the most changed one is added, which is that within 4 Å whose 1s level the defect moves most, up or down. In, Ga and Zn count as bonded to O within 2.65, 2.35 and 2.5 Å, and to H within 2.45, 2.2 and 2.25, and H to O within 1.3.", "film's_making": "The film is modelled by 7 cubic, periodic and stoichiometric cells of 156 atoms, with no surface and no hydrogen of their own. A learned potential cooled each from a melt, at 10 K/ps from 1,900 to 700 K, at no pressure. 1 more of this film's cells was dropped for beginning to crystallise. r²SCAN relaxed the cells to zero pressure, though a cube keeps a shear stress of about 1 GPa, and aged them: it put a vacancy (neutral, and +2) or a proton at each O, or a hydride beside each metal atom, relaxed, undid that and relaxed again, and kept any form that was over 0.04 eV lower with no O–O or metal–metal bond. A wider search can still find lower ones. A sputtered or ALD film isn't made so, and its structure may differ.", "known_errors": "An initial-state shift can have the wrong sign beside a defect: in our first 450 or so defects, r²SCAN's hole added 0.4 to 1.0 eV at a hydroxyl, and took 0.3 to 1.0 eV from a metal with trapped electrons, 0.2 ± 0.1 from a hydride's metal and 0.1 ± 0.2 from an O beside a vacancy. Beside a charged defect that was alone, with no free carriers, the shifts would be roughly 0.2 eV higher for each positive charge and lower for each negative one, which can be 100% of them, and that isn't added. The few drawn atoms leave the zero of the shifts with a hole unsure by about 0.04 eV, or 8% of a shift of 0.5 eV. In five defects' cells, a cutoff of 600 eV or four k-points moved r²SCAN's shifts by at most 0.01 eV, or 2% of their mean size. Between gases, such shifts were within about 5% of those of PySCF with all electrons, though each metal had only two or three gases. No larger cell was tried, and no second code has repeated a film.", "lab_check": "Against hydroxyls' measured O 1s shifts in eight crystalline hydroxides and oxyhydroxides, r²SCAN's were 14% (0.16 eV) off on average, mostly too small, which passes our bar of 25%. LAK's and HSE06's were 12% off. In amorphous InGaZnO₄, ZnGa₂O₄ and ZnAl₂O₄, seven separations of O 1s from a metal's line, less the same in that metal's own oxide, were 92% (0.23 eV) off in r²SCAN, which misses that bar, though the sources themselves scatter by 0.1 to 0.3 eV. The shifts of metal–metal bonds in GaSe and InSe had the right sign and were 33% too small, but are too few for a test. No shift at a vacancy or a hydride was checked.", "series": "XPS shifts: added H atoms in amorphous In–Zn oxide (In:Zn = 1:2)", "cell": {"name": "cell 3, site 138", "atoms_with_no_defect": "In24 Zn48 O84", "side_Å": 12.44, "film's_density_g/cm³": 6.17}, "charge": "−1", "hydrogen_is": "H on metal", "atoms_within_4_Å_of_the_defect_or_described_below,_by_their_numbers_in_this_cell,_xyz_in_Å": "H 156: 0.00 0.00 0.00; Zn 42: 1.13 -1.05 0.28; In 23: -1.13 1.26 0.89; Zn 30: -1.32 -1.21 -1.15; O 74: -1.82 0.75 -1.15; O 138: 1.00 2.26 0.13; O 78: -0.68 -0.62 2.31; O 127: 0.64 -1.79 -1.67; Zn 35: 1.82 1.25 -1.41; O 151: 2.70 -0.32 -0.60; Zn 63: -0.82 1.90 -2.45; O 149: 1.64 -2.29 1.58; O 131: 0.78 1.01 -3.05; O 120: -1.57 -2.92 -0.20; O 93: -3.16 0.78 1.64; O 76: -0.81 2.23 2.84; In 7: 0.37 -0.96 -3.65; O 107: -1.80 -1.16 -3.15; Zn 65: 2.93 -1.82 -1.74; In 11: 0.28 0.62 3.84; Zn 61: 2.59 2.63 1.32; O 101: 2.18 1.32 3.07; O 95: -2.12 3.29 0.81", "about_this_form": ["This form came from a search for H on metal, which usually isn't the lowest at this charge: in r²SCAN a hydroxyl beside a metal–metal bond is often lower."], "atoms": [{"line": "O 1s of atom 78", "is": "the most changed O within 4 Å", "neighbours_(and_how_many_O_each_metal_has)": "In at 2.19 Å (6 O), In at 2.19 Å (6 O), In at 2.26 Å (6 O), In at 2.39 Å (6 O)", "from_the_defect_Å": 2.49, "in_the_perfect_film": "Zn at 1.97 Å (4 O), In at 2.13 Å (6 O), In at 2.26 Å (6 O), In at 2.63 Å (6 O)", "moved_from_there_Å": 0.69, "initial-state_shift_in_r²SCAN_eV": -0.67, "of_which_the_change_from_the_perfect_film_eV": -0.51, "shift_with_the_hole_eV": {"r²SCAN": -0.85, "LAK": -0.85, "HSE06": -0.84}}, {"line": "Zn 2p of atom 42", "is": "the nearest metal to an H on metal", "neighbours": "O at 1.87, 1.95 and 2.14 Å; H at 1.57 Å; nearest metal Zn at 2.82 Å", "from_the_defect_Å": 1.57, "in_the_perfect_film": "O at 1.94, 1.97, 1.97 and 2.17 Å; nearest metal Zn at 2.88 Å", "moved_from_there_Å": 0.24, "initial-state_shift_in_r²SCAN_eV": 0.34, "of_which_the_change_from_the_perfect_film_eV": 0.15, "shift_with_the_hole_eV": {"r²SCAN": -0.01, "LAK": -0.09, "HSE06": -0.03}}], "other_atoms_within_4_Å": {"columns": "the atom (and its neighbours), its distance from the defect in Å, its initial-state shift in r²SCAN, and the change in that from the perfect film, in eV", "rows": ["In 23 (6 O and 1 H, was 6 O) 1.91 0.25 0.60", "Zn 30 (4 O and 1 H, was 4 O) 2.12 0.08 0.04", "O 74 (InZn3, was InZn2) 2.28 -0.30 0.01", "O 138 (In2Zn2) 2.47 -0.03 -0.12", "O 127 (In2Zn3) 2.53 -0.11 -0.03", "Zn 35 (4 O) 2.62 -0.06 -0.08", "O 151 (Zn4) 2.78 -0.33 -0.13", "Zn 63 (4 O, was 5 O) 3.21 0.14 0.12", "O 149 (InZn3) 3.23 -0.04 -0.10", "O 131 (InZn3) 3.30 -0.28 -0.06", "O 120 (Zn3, was InZn3) 3.32 -0.48 -0.35", "O 93 (In4) 3.65 -0.19 -0.10", "O 76 (In2Zn2) 3.70 -0.07 0.06", "In 7 (6 O) 3.80 -0.41 -0.11", "O 107 (In2Zn2) 3.81 -0.44 -0.14", "Zn 65 (5 O) 3.86 -0.04 0.02", "In 11 (6 O) 3.90 -0.10 -0.07", "Zn 61 (5 O) 3.92 -0.15 0.03", "O 101 (InZn3) 3.99 -0.16 -0.05", "O 95 (In2Zn2) 4.00 0.03 -0.12"]}, "initial-state_shifts_in_r²SCAN_of_the_cell's_84_O": {"mean_change_from_the_perfect_film_of_the_13_within_4_Å_eV": -0.13, "greatest_eV": {"here": 0.67, "at_the_same_sites_in_the_perfect_film": 0.62}, "number_over_+0.8_eV": {"here": 0, "at_the_same_sites_in_the_perfect_film": 0}}, "rough_addition_to_the_shifts_beside_the_defect_if_it_were_alone,_with_no_background_or_free_carriers,_as_a_point_charge_in_the_film's_calculated_static_permittivity_eV": -0.19, "mean_seconds_for_one_hole_on_16_vCPUs,_with_the_last_two_starting_from_r²SCAN's_orbitals": {"the start in PBEsol": 207, "r²SCAN": 370, "LAK": 458, "HSE06": 1996}, "run_times": ["r²SCAN ground state, with core levels and field gradients, in VASP, 2 runs (156 to 157 atoms): 632 to 640 s each on 16 vCPUs (AMD EPYC).", "single points with a core hole in r²SCAN, then LAK, then HSE06, in VASP, 2 runs (157 atoms): 2,838 to 3,229 s each on 16 vCPUs (Intel Xeon).", "LAK ground state, with core levels and field gradients, in VASP (157 atoms): 507 s on 16 vCPUs (Intel Xeon).", "HSE06 ground state, with core levels and field gradients, in VASP (157 atoms): 2,282 s on 16 vCPUs (Intel Xeon)."]}